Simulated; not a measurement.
{"series": "A molecule breaks one of a surface atom's bonds (the etchant: Cl₂; the proton's relay: none; the surface: Si(111), with one H on each top Si atom; the site: 1; the atom's end groups at first: Cl; the kind of bond: one to the solid; the earlier steps' gas: HCl)", "what_changes": "the number of earlier steps on that atom", "about": "These values are gathered from the members' own records, and the series may have further members that aren't given here. A pair of members is compared in the methods that have both. The methods disagree on it if two put it in opposite orders, each by more than any stated margin, and it's otherwise too close to tell if one is within that margin. Signs are counted likewise. A percentage is null where the mean size is within the margin. Agreement between methods doesn't show that they're right.", "quantities": [{"quantity": "the adsorption energy, in eV", "methods_and_checks": [{"for": ["0, (*Si)₃SiCl, bond to *Si (a back bond)"], "about": "Plane-wave PAW DFT on slabs in the DFT code, with no zero-point terms. A learned potential proposed the structures, r²SCAN+rVV10 converged them, and any other method is a single point on those. Where 17 saddles from the same search were set against experiments, mostly for small molecules on silicon and metals, r²SCAN+rVV10's energy from the gas was off by 0.38 eV on average (70% of their mean size), and too low in 16. Against seven measured activation energies of eliminations from silanes, halodisilanes and germanes in the gas, r²SCAN+rVV10 with zero-point terms was off by 0.18 eV on average (8%), and missed our mark on the changes between like reactions (0.28 eV off, or about 100% of their mean size). On those molecules ωB97M-V (7%) and CCSD(T) (5%) met our marks. The highest step of one atom's removal didn't predict the measured activation energies of eight whole etches of Si and SiO₂, and missed our mark. Three of those, all by halogens or their atoms, had a stage for which no path to a stable product was found, and the other five were off by 0.8 eV on average (about 80%). RPBE has no dispersion term, so can put a state that dispersion binds, as it does a large adsorbed molecule, far too high. The methods' agreement is therefore also counted without it. A value “on a cluster” is a hybrid's on the slab, corrected to the named method on a cluster that is cut from it, and so isn't independent of that hybrid's."}, {"for": ["1, (*Si)₂SiCl₂, bond to *Si (a back bond)"], "about": "Plane-wave PAW DFT on slabs in the DFT code, with no zero-point terms. A learned potential proposed the structures, r²SCAN+rVV10 converged them, and any other method is a single point on those. Where 17 saddles from the same search were set against experiments, mostly for small molecules on silicon and metals, r²SCAN+rVV10's energy from the gas was off by 0.38 eV on average (70% of their mean size), and too low in 16. Against seven measured activation energies of eliminations from silanes, halodisilanes and germanes in the gas, r²SCAN+rVV10 with zero-point terms was off by 0.18 eV on average (8%), and missed our mark on the changes between like reactions (0.28 eV off, or about 100% of their mean size). On those molecules ωB97M-V (7%) and CCSD(T) (5%) met our marks. The highest step of one atom's removal didn't predict the measured activation energies of eight whole etches of Si and SiO₂, and missed our mark. Three of those, all by halogens or their atoms, had a stage for which no path to a stable product was found, and the other five were off by 0.8 eV on average (about 80%). RPBE has no dispersion term, so can put a state that dispersion binds, as it does a large adsorbed molecule, far too high. The methods' agreement is therefore also counted without it."}], "members": [{"member": "0, (*Si)₃SiCl, bond to *Si (a back bond)", "note": "Its own record lists a doubt. In its product one of the etchant's halogens bridges two atoms.", "r²SCAN+rVV10": -0.23, "HSE06-D3(BJ)": -0.25, "rev-vdW-DF2": -0.25, "RPBE": 0.16, "ωB97M-V on a cluster": -0.24}, {"member": "1, (*Si)₂SiCl₂, bond to *Si (a back bond)", "note": "Its own record lists a doubt. A search for the etchant's first reaction there has a record of its own. In its product one of the etchant's halogens bridges two atoms.", "r²SCAN+rVV10": -0.24, "HSE06-D3(BJ)": -0.27, "rev-vdW-DF2": -0.26, "RPBE": 0.17, "ωB97M-V": -0.2}], "agreement": {"margin": 0.03, "all methods but RPBE and ωB97M-V on a cluster": {"on_each_member's_sign": {"agree": 2, "disagree": 0}, "on_each_pair's_order": {"agree": 0, "disagree": 0, "too_close_to_tell": 1}}, "all methods": {"on_each_member's_sign": {"agree": 0, "disagree": 2}, "on_each_pair's_order": {"agree": 0, "disagree": 0, "too_close_to_tell": 1}}, "HSE06-D3(BJ) against r²SCAN+rVV10": {"on_each_member's_sign": {"agree": 2, "disagree": 0}, "on_each_pair's_order": {"agree": 0, "disagree": 0, "too_close_to_tell": 1}, "mean_difference": -0.025, "mean_absolute_difference_as_percent_of_the_mean_size": 10.6, "mean_absolute_difference_in_changes_between_members_as_percent_of_their_mean_size": null}, "rev-vdW-DF2 against r²SCAN+rVV10": {"on_each_member's_sign": {"agree": 2, "disagree": 0}, "on_each_pair's_order": {"agree": 0, "disagree": 0, "too_close_to_tell": 1}, "mean_difference": -0.02, "mean_absolute_difference_as_percent_of_the_mean_size": 8.5, "mean_absolute_difference_in_changes_between_members_as_percent_of_their_mean_size": null}, "RPBE against r²SCAN+rVV10": {"on_each_member's_sign": {"agree": 0, "disagree": 2}, "on_each_pair's_order": {"agree": 0, "disagree": 0, "too_close_to_tell": 1}, "mean_difference": 0.4, "mean_absolute_difference_as_percent_of_the_mean_size": 170.2, "mean_absolute_difference_in_changes_between_members_as_percent_of_their_mean_size": null}}}, {"quantity": "the reaction energy, in eV", "methods_and_checks": [{"for": ["0, (*Si)₃SiCl, bond to *Si (a back bond)"], "about": "Plane-wave PAW DFT on slabs in the DFT code, with no zero-point terms. A learned potential proposed the structures, r²SCAN+rVV10 converged them, and any other method is a single point on those. Where 17 saddles from the same search were set against experiments, mostly for small molecules on silicon and metals, r²SCAN+rVV10's energy from the gas was off by 0.38 eV on average (70% of their mean size), and too low in 16. Against seven measured activation energies of eliminations from silanes, halodisilanes and germanes in the gas, r²SCAN+rVV10 with zero-point terms was off by 0.18 eV on average (8%), and missed our mark on the changes between like reactions (0.28 eV off, or about 100% of their mean size). On those molecules ωB97M-V (7%) and CCSD(T) (5%) met our marks. The highest step of one atom's removal didn't predict the measured activation energies of eight whole etches of Si and SiO₂, and missed our mark. Three of those, all by halogens or their atoms, had a stage for which no path to a stable product was found, and the other five were off by 0.8 eV on average (about 80%). RPBE has no dispersion term, so can put a state that dispersion binds, as it does a large adsorbed molecule, far too high. The methods' agreement is therefore also counted without it. A value “on a cluster” is a hybrid's on the slab, corrected to the named method on a cluster that is cut from it, and so isn't independent of that hybrid's."}, {"for": ["1, (*Si)₂SiCl₂, bond to *Si (a back bond)", "2, (*Si)SiCl₃, bond to *Si (a back bond)"], "about": "Plane-wave PAW DFT on slabs in the DFT code, with no zero-point terms. A learned potential proposed the structures, r²SCAN+rVV10 converged them, and any other method is a single point on those. Where 17 saddles from the same search were set against experiments, mostly for small molecules on silicon and metals, r²SCAN+rVV10's energy from the gas was off by 0.38 eV on average (70% of their mean size), and too low in 16. Against seven measured activation energies of eliminations from silanes, halodisilanes and germanes in the gas, r²SCAN+rVV10 with zero-point terms was off by 0.18 eV on average (8%), and missed our mark on the changes between like reactions (0.28 eV off, or about 100% of their mean size). On those molecules ωB97M-V (7%) and CCSD(T) (5%) met our marks. The highest step of one atom's removal didn't predict the measured activation energies of eight whole etches of Si and SiO₂, and missed our mark. Three of those, all by halogens or their atoms, had a stage for which no path to a stable product was found, and the other five were off by 0.8 eV on average (about 80%). RPBE has no dispersion term, so can put a state that dispersion binds, as it does a large adsorbed molecule, far too high. The methods' agreement is therefore also counted without it."}], "members": [{"member": "0, (*Si)₃SiCl, bond to *Si (a back bond)", "note": "Other bonds changed too, so its value isn't this step's. In its product one of the etchant's halogens bridges two atoms."}, {"member": "1, (*Si)₂SiCl₂, bond to *Si (a back bond)", "note": "Its own record lists a doubt. A search for the etchant's first reaction there has a record of its own. It's to the lowest product found.", "r²SCAN+rVV10": -2.08, "HSE06-D3(BJ)": -1.94, "rev-vdW-DF2": -1.87, "RPBE": -1.18, "ωB97M-V": -2.15}, {"member": "2, (*Si)SiCl₃, bond to *Si (a back bond)", "note": "Its own record lists a doubt. A search for the etchant's first reaction there has a record of its own. Earlier steps left its group in a pit, and the value includes the relief of any strain there.", "r²SCAN+rVV10": -3.51, "HSE06-D3(BJ)": -3.19, "rev-vdW-DF2": -3.18, "RPBE": -3.72, "ωB97M-V": -3.4}], "agreement": {"margin": 0.03, "all methods but RPBE": {"on_each_member's_sign": {"agree": 2, "disagree": 0}, "on_each_pair's_order": {"agree": 1, "disagree": 0}}, "all methods": {"on_each_member's_sign": {"agree": 2, "disagree": 0}, "on_each_pair's_order": {"agree": 1, "disagree": 0}}, "HSE06-D3(BJ) against r²SCAN+rVV10": {"on_each_member's_sign": {"agree": 2, "disagree": 0}, "on_each_pair's_order": {"agree": 1, "disagree": 0}, "mean_difference": 0.23, "mean_absolute_difference_as_percent_of_the_mean_size": 8.2, "mean_absolute_difference_in_changes_between_members_as_percent_of_their_mean_size": 12.6}, "rev-vdW-DF2 against r²SCAN+rVV10": {"on_each_member's_sign": {"agree": 2, "disagree": 0}, "on_each_pair's_order": {"agree": 1, "disagree": 0}, "mean_difference": 0.27, "mean_absolute_difference_as_percent_of_the_mean_size": 9.7, "mean_absolute_difference_in_changes_between_members_as_percent_of_their_mean_size": 8.4}, "ωB97M-V against r²SCAN+rVV10": {"on_each_member's_sign": {"agree": 2, "disagree": 0}, "on_each_pair's_order": {"agree": 1, "disagree": 0}, "mean_difference": 0.02, "mean_absolute_difference_as_percent_of_the_mean_size": 3.2, "mean_absolute_difference_in_changes_between_members_as_percent_of_their_mean_size": 12.6}, "RPBE against r²SCAN+rVV10": {"on_each_member's_sign": {"agree": 2, "disagree": 0}, "on_each_pair's_order": {"agree": 1, "disagree": 0}, "mean_difference": 0.345, "mean_absolute_difference_as_percent_of_the_mean_size": 19.9, "mean_absolute_difference_in_changes_between_members_as_percent_of_their_mean_size": 77.6}}}]}